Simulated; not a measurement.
{"material": "amorphous SiO₂/largely crystalline HfO₂ with an oxide layer of B", "family": "dipole layers between amorphous silica and largely crystalline hafnia", "design": {"dopant": "B", "codopant": null, "share": 50}, "added_cations_1e14_per_cm2": {"B": 7.26}, "method": "Learned potentials made this structure. NEP89 quenched the two films, and PET-MAD relaxed them, and then, with every mass set to 25 u, melted the middle of the stack at 5000 K, held it at 3200 K for 4.5 ps, cooled it to 1400 K in 9 ps and then to 100 K, and relaxed it. r²SCAN at 500 eV (PAW, Γ point, dipole correction) then relaxed it for up to 12 steps, towards 0.12 eV/Å. Atoms tagged 0 stayed where the potentials put them, and those tagged 2 moved as one body. A threshold shift is the vacuum step of a blank, which is the same stack with a layer of HfO₂, less this stack's.", "check_against_measurements": "This method missed its check: for six elements, differences between mean shifts were 0.32 V off, where 0.25 was allowed and predicting no change gives 0.44. That supports a large change's direction, and not its size. The other quantities are unchecked. No measured shift was compared for B.", "limits": "There is no silicon channel, gate metal or fixed charge, and the layer was put at the interface by hand. The potentials have no explicit long-range electrostatics. PET-MAD's energies favour large dipoles more than r²SCAN's do, so it probably exaggerates differences between layers. The slab's free faces can set its gap.", "note": "This is one small glass. Its step scatters by about 0.8 V from glass to glass, so only the mean of many is a prediction. A state's shares are as the DFT code divides it among the atoms, and another division would give other shares.", "caution": "Some of these results are doubtful; see the notes after them.", "zero_of_the_shifts": "The blank only adds HfO₂ to HfO₂, which should shift nothing, yet its vacuum step lies 0.26 ± 0.05 V from that of the stack with no layer, for an unknown cause. So the zero of these shifts is unsure by about that much, and those from the blank were mostly more negative than the measured ones. This layer's mean shift is negative from the blank and positive from the stack with no layer, so the calculation doesn't show which way it moves a threshold.", "threshold_shift_of_all_cells_V": {"mean": -0.07, "standard_error": 0.08, "cells": 127, "mean_from_the_stack_with_no_layer": 0.189}, "r2SCAN": {"vacuum_step_hafnia_less_silica_eV": -1.663, "slab_gap_eV": 4.318, "highest_filled_state_shares": {"Si": 0.0, "O": 0.94, "Hf": 0.05, "B": 0.0}, "lowest_empty_state_shares": {"Si": 0.0, "O": 0.39, "Hf": 0.61, "B": 0.0}, "threshold_shift_V": -0.169, "largest_force_left_eV_per_angstrom": 0.682, "dopants": {"B": {"effective_coordination_number": 2.95, "oxygen_bond_angstrom": 1.365, "share_of_its_oxygens_on_Si": 0.33, "share_of_its_oxygens_on_Hf": 0.5}}, "Si_O_Si_bridges": 43, "oxygens_on_one_Si": 10, "O_O_bonds": 0}, "structure_from_the_learned_potentials": {"cell_angstrom": [10.5, 10.5, 29.0], "elements": "Si O O O O Si O Si O O O O O O O O Si O O O O Si Si O Si Si Si Si O O O O O O O O O Si O O O Si Si O O O Si O Si Si Si Si O O Si O O O O O O O Si Si O O Si Si O Si O O Hf O O O Hf O O Hf O Hf Hf Hf O O O Hf Hf Hf O O O O O O O O O O O Hf O Hf Hf O O O Hf Hf O Hf O Hf O O O O O Hf Hf O O O O O Hf O O O O Hf Hf O Hf O O O O O O O Hf Hf O O B O O O O B O O B O O O B B O B B B", "tags": "11111001100110100000000001110111011111111100100110011011011010110000000121211111112121121212121212212222112111111121222221222111221221112222122211111111111111111111", "positions_angstrom": [[2.775, 0.351, 11.453], [6.549, 4.725, 12.072], [9.166, 10.218, 13.201], [9.921, 7.948, 12.343], [4.099, 10.492, 10.614], [8.188, 0.898, 7.015], [1.486, 5.811, 5.366], [3.138, 3.216, 12.7], [0.46, 5.632, 12.52], [5.612, 6.841, 7.363], [10.018, 4.666, 8.625], [8.334, 3.421, 10.417], [2.191, 3.192, 13.989], [2.063, 1.444, 7.986], [8.766, 9.358, 10.543], [3.98, 1.221, 6.037], [5.26, 0.381, 6.608], [0.76, 6.857, 7.681], [5.217, 0.581, 8.209], [10.128, 4.132, 6.119], [8.543, 2.496, 7.342], [6.962, 6.324, 8.161], [1.515, 7.2, 6.275], [6.756, 0.891, 6.203], [4.861, 9.972, 9.317], [3.102, 9.694, 14.496], [9.797, 2.659, 10.499], [9.468, 1.293, 13.225], [9.312, 0.175, 6.041], [5.143, 5.706, 14.297], [8.72, 5.889, 11.162], [2.806, 10.052, 12.895], [3.102, 7.544, 6.489], [0.136, 1.572, 14.292], [4.678, 3.305, 13.126], [2.824, 1.921, 11.795], [6.252, 9.395, 9.909], [1.064, 2.699, 15.003], [1.57, 0.102, 10.338], [10.271, 1.725, 9.248], [6.698, 5.459, 9.539], [5.764, 4.466, 13.492], [1.259, 4.335, 6.08], [4.125, 8.691, 8.624], [1.474, 5.833, 9.977], [7.865, 5.227, 7.296], [2.407, 1.551, 6.356], [7.327, 8.55, 12.591], [9.542, 6.395, 12.451], [0.943, 5.465, 8.503], [9.067, 4.085, 7.374], [7.726, 9.178, 9.314], [6.783, 3.779, 14.563], [0.387, 9.993, 7.905], [8.802, 9.079, 12.121], [8.208, 2.224, 13.573], [1.448, 0.438, 5.66], [9.801, 1.61, 11.709], [3.983, 0.912, 17.613], [7.754, 7.709, 8.594], [0.515, 3.626, 10.881], [8.077, 10.421, 8.36], [7.539, 4.833, 10.797], [1.31, 4.939, 11.324], [0.643, 8.482, 5.723], [5.111, 9.277, 6.284], [0.287, 9.986, 6.282], [4.492, 8.036, 7.167], [2.027, 2.975, 5.622], [0.948, 0.635, 8.906], [1.867, 4.512, 7.583], [5.879, 10.362, 16.545], [8.372, 9.653, 22.095], [8.604, 6.134, 20.01], [4.491, 9.646, 23.582], [5.937, 2.715, 19.404], [1.91, 2.492, 18.284], [9.206, 10.373, 17.384], [7.556, 1.149, 18.579], [2.152, 6.301, 18.065], [6.128, 7.902, 17.697], [7.238, 6.117, 18.18], [0.537, 0.891, 23.192], [4.752, 7.922, 19.412], [7.257, 0.904, 21.812], [8.358, 2.709, 19.976], [6.58, 10.049, 14.233], [5.788, 0.899, 23.206], [4.456, 6.744, 15.907], [3.129, 6.137, 22.101], [3.483, 9.639, 19.975], [1.682, 9.639, 23.62], [5.94, 6.188, 19.775], [4.491, 6.14, 23.583], [0.6, 5.988, 19.493], [1.684, 6.136, 23.62], [8.864, 9.623, 19.92], [6.936, 6.152, 23.634], [1.686, 2.637, 23.619], [5.457, 5.272, 17.488], [4.541, 4.396, 21.618], [0.539, 7.889, 23.197], [4.537, 0.894, 21.62], [0.538, 4.389, 23.196], [0.512, 9.583, 16.854], [5.995, 9.713, 19.514], [4.494, 2.648, 23.575], [6.848, 1.607, 15.417], [9.662, 0.931, 19.289], [9.949, 7.68, 19.569], [3.937, 8.338, 14.772], [4.593, 0.749, 19.57], [3.388, 6.241, 19.888], [9.793, 4.401, 19.422], [9.784, 0.903, 21.608], [3.322, 2.37, 19.883], [9.788, 7.898, 21.613], [4.541, 7.888, 21.623], [9.741, 9.652, 23.566], [5.788, 4.399, 23.208], [8.374, 6.152, 22.101], [2.751, 5.942, 16.175], [7.259, 7.9, 21.815], [6.937, 2.65, 23.628], [6.934, 9.65, 23.625], [3.611, 7.683, 17.782], [4.68, 4.559, 19.318], [8.558, 7.796, 18.156], [2.01, 0.889, 21.804], [9.743, 6.147, 23.574], [0.943, 0.526, 18.393], [8.372, 2.653, 22.097], [3.127, 9.64, 22.103], [0.926, 8.179, 18.225], [7.407, 9.506, 18.079], [9.918, 8.156, 15.84], [9.786, 4.401, 21.612], [2.015, 7.887, 21.811], [7.259, 4.406, 21.817], [2.011, 4.388, 21.806], [0.361, 2.622, 19.626], [9.745, 2.649, 23.568], [5.79, 7.896, 23.21], [3.127, 2.64, 22.098], [0.081, 6.031, 16.664], [0.101, 4.003, 15.337], [6.902, 8.776, 13.858], [2.775, 4.55, 11.849], [1.714, 2.116, 16.334], [0.53, 4.043, 17.68], [8.321, 6.35, 16.037], [6.463, 0.324, 15.328], [3.994, 0.414, 15.231], [8.381, 4.499, 18.056], [7.902, 6.76, 14.78], [6.948, 7.759, 14.787], [1.724, 9.706, 15.334], [8.564, 6.223, 13.736], [4.525, 0.411, 16.485], [9.634, 6.916, 16.187], [2.973, 4.317, 18.298], [7.214, 2.26, 19.274], [7.292, 2.54, 14.508], [0.184, 4.65, 16.51]]}, "structure_after_r2SCAN": {"cell_angstrom": [10.5, 10.5, 29.0], "elements": "Si O O O O Si O Si O O O O O O O O Si O O O O Si Si O Si Si Si Si O O O O O O O O O Si O O O Si Si O O O Si O Si Si Si Si O O Si O O O O O O O Si Si O O Si Si O Si O O Hf O O O Hf O O Hf O Hf Hf Hf O O O Hf Hf Hf O O O O O O O O O O O Hf O Hf Hf O O O Hf Hf O Hf O Hf O O O O O Hf Hf O O O O O Hf O O O O Hf Hf O Hf O O O O O O O Hf Hf O O B O O O O B O O B O O O B B O B B B", "tags": "11111001100110100000000001110111011111111100100110011011011010110000000121211111112121121212121212212222112111111121222221222111221221112222122211111111111111111111", "positions_angstrom": [[2.718, 0.19, 11.439], [6.584, 4.674, 11.992], [9.417, 10.031, 13.093], [10.043, 7.782, 12.167], [4.067, 10.44, 10.607], [8.188, 0.898, 7.015], [1.486, 5.811, 5.366], [3.228, 3.031, 12.717], [0.453, 5.455, 12.527], [5.612, 6.841, 7.363], [10.018, 4.666, 8.625], [8.246, 3.42, 10.175], [2.52, 3.025, 14.15], [2.063, 1.444, 7.986], [8.862, 9.317, 10.451], [3.98, 1.221, 6.037], [5.26, 0.381, 6.608], [0.76, 6.857, 7.681], [5.217, 0.581, 8.209], [10.128, 4.132, 6.119], [8.543, 2.496, 7.342], [6.962, 6.324, 8.161], [1.515, 7.2, 6.275], [6.756, 0.891, 6.203], [4.861, 9.972, 9.317], [2.832, 9.292, 14.311], [9.64, 2.59, 10.462], [9.554, 1.13, 13.181], [9.312, 0.175, 6.041], [5.238, 5.446, 14.289], [8.769, 5.788, 11.028], [2.625, 9.688, 12.724], [3.102, 7.544, 6.489], [0.532, 1.449, 13.696], [4.802, 3.123, 12.95], [2.822, 1.71, 11.919], [6.267, 9.414, 9.912], [1.218, 2.398, 14.807], [1.518, 0.061, 10.325], [10.226, 1.658, 9.266], [6.628, 5.487, 9.518], [5.861, 4.265, 13.394], [1.259, 4.335, 6.08], [4.125, 8.691, 8.624], [1.464, 5.665, 10.014], [7.865, 5.227, 7.296], [2.407, 1.551, 6.356], [7.473, 8.439, 12.46], [9.576, 6.263, 12.336], [0.943, 5.465, 8.503], [9.067, 4.085, 7.374], [7.734, 9.176, 9.3], [6.981, 3.529, 14.315], [0.387, 9.993, 7.905], [8.957, 8.95, 12.001], [8.526, 1.744, 14.259], [1.448, 0.438, 5.66], [9.195, 1.636, 11.691], [3.741, 0.256, 17.395], [7.754, 7.709, 8.594], [0.417, 3.433, 10.964], [8.077, 10.421, 8.36], [7.521, 4.806, 10.692], [1.282, 4.733, 11.335], [0.643, 8.482, 5.723], [5.111, 9.277, 6.284], [0.287, 9.986, 6.282], [4.492, 8.036, 7.167], [2.027, 2.975, 5.622], [0.948, 0.635, 8.906], [1.867, 4.512, 7.583], [5.695, 9.964, 16.238], [8.01, 9.075, 21.873], [8.229, 5.558, 19.783], [4.129, 9.068, 23.359], [5.577, 2.118, 19.162], [1.521, 1.955, 18.118], [8.876, 9.781, 17.116], [7.225, 0.564, 18.341], [1.81, 5.83, 17.874], [5.74, 7.294, 17.255], [6.858, 5.539, 17.945], [0.176, 0.314, 22.97], [4.406, 7.374, 19.232], [6.895, 0.326, 21.589], [7.98, 2.134, 19.748], [6.66, 9.978, 14.015], [5.427, 0.321, 22.983], [4.197, 6.391, 15.803], [2.767, 5.56, 21.878], [3.155, 9.08, 19.777], [1.32, 9.062, 23.397], [5.583, 5.651, 19.542], [4.13, 5.563, 23.36], [0.212, 5.404, 19.244], [1.322, 5.559, 23.397], [8.554, 9.057, 19.706], [6.575, 5.575, 23.411], [1.325, 2.06, 23.396], [5.068, 4.657, 17.323], [4.18, 3.819, 21.395], [0.178, 7.312, 22.974], [4.176, 0.316, 21.398], [0.177, 3.812, 22.973], [0.232, 9.068, 16.656], [5.666, 9.104, 19.191], [4.133, 2.071, 23.352], [6.462, 1.452, 15.306], [9.294, 0.365, 19.08], [9.562, 7.113, 19.348], [3.642, 7.925, 14.633], [4.277, 0.177, 19.343], [3.032, 5.698, 19.673], [9.398, 3.824, 19.192], [9.422, 0.326, 21.386], [2.99, 1.8, 19.641], [9.427, 7.32, 21.39], [4.18, 7.311, 21.401], [9.38, 9.075, 23.344], [5.426, 3.822, 22.985], [8.013, 5.575, 21.878], [2.492, 5.511, 16.024], [6.898, 7.323, 21.593], [6.576, 2.073, 23.405], [6.572, 9.073, 23.402], [3.248, 7.251, 17.634], [4.28, 3.984, 19.077], [8.147, 7.239, 17.953], [1.649, 0.312, 21.582], [9.381, 5.57, 23.352], [0.586, 0.005, 18.175], [8.011, 2.076, 21.874], [2.766, 9.062, 21.88], [0.568, 7.665, 18.068], [7.051, 8.938, 17.718], [9.802, 7.558, 15.651], [9.424, 3.823, 21.389], [1.653, 7.31, 21.588], [6.897, 3.828, 21.594], [1.649, 3.811, 21.583], [-0.012, 2.06, 19.481], [9.383, 2.071, 23.346], [5.428, 7.319, 22.987], [2.765, 2.063, 21.875], [-0.223, 5.437, 16.578], [0.145, 3.617, 15.084], [7.017, 8.695, 13.705], [2.738, 4.321, 11.866], [1.558, 1.638, 16.156], [0.021, 3.324, 17.438], [8.084, 5.904, 15.785], [6.3, 0.133, 15.136], [3.771, -0.013, 14.992], [7.955, 3.92, 17.827], [7.821, 6.589, 14.598], [7.034, 7.72, 14.676], [1.451, 9.32, 15.145], [8.519, 6.124, 13.549], [4.306, -0.079, 16.232], [9.414, 6.344, 16.01], [2.52, 3.798, 18.125], [6.856, 1.682, 19.024], [7.323, 2.264, 14.6], [-0.072, 4.075, 16.316]]}, "notes_on_the_results": {"known_limit": "The melt's height was fixed by an assumed volume for each oxide, mostly near its crystal's, so the added thickness largely repeats that input, and says little about which volumes suit a glass. Also, the blank's own HfO₂ opens about two Si–O–Si bridges a cell, and leaves about four more oxygens on one Si, so a gain in bridges against the blank needn't mean that a layer makes any. "}, "run_times": ["melt and quench of 2 cells with the learned potential PET-MAD, 64 runs (164 atoms): 2,351 to 4,803 s each on 4 vCPUs (AMD EPYC, Intel Xeon).", "r²SCAN relaxation, 128 runs (164 atoms): 96 to 655 s each on 16 vCPUs (AMD EPYC, Intel Xeon).", "HSE06 single point, 4 runs (164 atoms): 414 to 902 s each on 16 vCPUs (AMD EPYC, Intel Xeon)."]}